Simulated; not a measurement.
{"film": "hydrogenated amorphous silicon carbide (SiC:H) with 42% H", "gas": "HCl", "bond": "Si–H", "reaction": "Si–H + HCl → Si–Cl + H₂", "method": "Plane-wave PAW DFT in VASP 6.6.1, at Γ, in fixed periodic cells with one molecule and no spin. The learned potential PET-MAD, with D3(BJ), proposed paths from each bond's roomiest sides, chose the bonds that DFT repeats, and chose the optimiser's steps. r²SCAN+rVV10 converged every minimum and saddle on its own forces at 400 eV, and relaxed down both sides of each saddle. Vibrations, and the energies that an outcome or a doubt quotes, are also at those settings. The other energies are single points at those structures, at 600 eV and with harder PAW datasets for most non-metals, in r²SCAN+rVV10, r²SCAN, rev-vdW-DF2 and PBE0-D3(BJ), of which the last three may prefer other structures. The top and the products were also tried as a triplet and with opposed spins, in r²SCAN+rVV10.", "cells": "The film is modelled by 5 periodic cells, with no surface, which were chosen from 12 for a low energy and a wide gap. Each was built from chosen groups, with no dangling bond, by Wooten, Winer and Weaire's bond switching on our own rough springs, at a chosen 1.95 g/cm³, so its chemistry is assumed, and a deposited film has more defects. The learned potential PET-MAD-S 1.6 then relaxed each, with or without a brief anneal, and kept whichever of 70 or more local disturbances lowered it, and r²SCAN+rVV10 relaxed it to zero stress. This record uses 3 of them, with their atoms relaxed again in VASP.", "atoms_in_a_cell": {"Si": 40, "C": 44, "H": 60}, "check_against_measurements": "These reactions missed our check against the literature, which is thin, and covers only H₂O and H₂ at Si–O, Ge–O, Si–Si and Si–N. With zero-point energies, r²SCAN+rVV10's lowest energies of reaction were 0.5 to 1.6 eV under four measured enthalpies, in silica, a sodium silicate and amorphous silicon, with one sign right. That mean error of 1.1 eV, or 530% of their size, misses both our first mark of 35% and the looser 0.3 eV that replaced it. Looking afterwards, we found each measured value between our lowest and typical ones, so these quickly made cells' most strained bonds are probably weaker than those that such measurements see. Only two of three measured orders were right, as H₂ came out harder to free from silicon than from its nitride. Two barriers met their mark of 25% on average, which says little: H₂'s release from silicon was 36% too high, and SiO₂'s typical barrier for H₂O matched a value that a model only extrapolates from the growth of cracks.", "known_errors": "In 14 such reactions of small molecules, all four functionals put the top too low against CCSD(T), by 0.16 to 0.23 eV on average (12 to 18%). So their agreement doesn't bound the error, and a rate may be 10³ to 10⁴ times too high at 25 °C, though tunnelling would raise the true one. Their energies of reaction were 0.03 to 0.05 eV off (4 to 8%). At 26 bonds in films, none of them a sulphide or selenide, our second DFT code agreed in r²SCAN+rVV10 to about 0.01 eV (1 to 2%). So did a 2×2×2 mesh, but for In₂O₃ and silicon's Si–Si, where it was 0.05 to 0.08 eV higher (3 to 13%). The search can miss the molecule's lowest pose near a bond, which leaves a barrier too low. The rest is by the learned potential. In a cell twice as wide, tops moved by 0.05 eV on average (3%) and products by 0.08 eV (13%), mostly down. The choice of random bonds leaves a typical value unsure by about 0.2 eV (11% of a top, and 27% of an energy of reaction), and a lowest value depends on these cells' few most strained bonds. In eight cases of silicon's compounds with no metal, a search with twice the effort moved no lowest or median top or energy of reaction by over 0.07 eV (7% of their mean size).", "definitions": "The molecule H–Y splits across one of the film's bonds M–X, to give M–Y and X–H. Here M is Si, X is H, and Y is the molecule's Cl. Energies over the free gas include the strain of making room in a cell of fixed volume, which a surface would spare, and which can outweigh the bonds' own energies in a dense film or for a large molecule. The molecule reacts alone, inside the film. A second molecule, a surface, a charge or a radical can lower the barrier greatly. Other reactions, as where H goes to an atom that isn't bonded to M, weren't searched, and may be easier or end lower. These products too may lie lower once they have moved further apart. The top is the path's highest saddle, and the barrier counts from the lowest minimum found before it, which is usually the intact molecule near the bond or bound to M. Its way through the film to that minimum isn't included, and may be the slower step. The potential also proposed other forms of the molecule and of the products near the path's two ends, and the ways between those and the path weren't followed. The energy of reaction is that of the products' lowest form found, with the molecule that leaves taken to the gas. Where the film relaxed lower once the gas was taken away, energies count from that. Rates are for one bond, by harmonic transition-state theory, with no tunnelling or back reaction. Only the molecule, M, X and X's own H vibrate, none more softly than 60 cm⁻¹. A prefactor goes with the barrier as given, and so holds the zero-point term. The rate at 1 bar is the rate once there times the chance that a molecule is there, in equilibrium with an ideal gas, and free energies have each gas at 1 bar. The film needn't last at these temperatures.", "search": "The cells have 54 such bonds. The potential searched 24 at random, and 24 more whose tops or products were their cell's lowest in a quicker look at the rest. At the random ones it found a saddle at 23 and other bonds reacting too or instead at 1. Those counts aren't DFT's.", "summary_eV": {"the lowest top over the free gas": {"r²SCAN+rVV10": 0.69, "r²SCAN": 0.99, "rev-vdW-DF2": 0.67, "PBE0-D3(BJ)": 0.7}, "the barrier at the bond with the lowest top": {"r²SCAN+rVV10": 0.64, "r²SCAN": 0.65, "rev-vdW-DF2": 0.56, "PBE0-D3(BJ)": 0.71}, "the lowest energy of reaction": {"r²SCAN+rVV10": -1.11, "r²SCAN": -0.91, "rev-vdW-DF2": -1.09, "PBE0-D3(BJ)": -1.07}, "a typical top over the free gas": {"r²SCAN+rVV10": 1.69, "r²SCAN": 2.01, "rev-vdW-DF2": 1.62, "PBE0-D3(BJ)": 1.65, "note": "It's over 3 bonds."}, "a typical barrier": {"r²SCAN+rVV10": 1.57, "r²SCAN": 1.59, "rev-vdW-DF2": 1.43, "PBE0-D3(BJ)": 1.59, "note": "It's over 3 bonds."}, "a typical energy of reaction": {"r²SCAN+rVV10": -0.31, "r²SCAN": -0.1, "rev-vdW-DF2": -0.31, "PBE0-D3(BJ)": -0.33, "note": "It's over 3 bonds."}}, "methods_agree_on": {"the sign of the lowest energy of reaction": true, "the sign of a typical energy of reaction": true, "the order of the bonds' tops": true, "the order of their energies of reaction": true}, "bonds": [{"cell": 1, "atoms_M_and_X": [9, 91], "chosen_for": "being typical", "outcome": "The path has one saddle. The barrier counts from another minimum of the molecule's, which lies 0.04 eV under the path's start.", "over_the_free_gas_and_the_bare_film_eV": {"before the top": {"r²SCAN+rVV10": 0.06, "r²SCAN": 0.35, "rev-vdW-DF2": 0.13, "PBE0-D3(BJ)": 0.03}, "top": {"r²SCAN+rVV10": 1.62, "r²SCAN": 1.95, "rev-vdW-DF2": 1.53, "PBE0-D3(BJ)": 1.57}, "products": {"r²SCAN+rVV10": -0.22, "r²SCAN": -0.02, "rev-vdW-DF2": -0.24, "PBE0-D3(BJ)": -0.28}}, "barrier_eV": {"r²SCAN+rVV10": 1.57, "r²SCAN": 1.6, "rev-vdW-DF2": 1.41, "PBE0-D3(BJ)": 1.55}, "r²SCAN+rVV10": {"zero-point_energies_to_add_eV": {"before the top": 0.04, "top": 0.04, "products": -0.1}, "top's_imaginary_wavenumber_with_the_rest_of_the_film_held_per_cm": 47, "bare_film": {"M's_neighbours_Å": "H 1.51, C 1.83, C 1.85, C 1.87", "X's_neighbours_Å": "Si 1.51", "distances_Å": {"M–X": 1.51}, "Bader_charges": {"M": 2.76, "X": -0.67}, "gap_at_Γ_eV": {"r²SCAN+rVV10": 3.16, "PBE0-D3(BJ)": 4.57}}, "before the top": {"distances_Å": {"M–X": 1.51, "M–Y": 4.84, "Y–H": 1.33, "X–H": 2.59}, "Bader_charges": {"M": 2.76, "X": -0.67, "Y": -0.42, "H": 0.33}, "Y's_neighbours_Å": "H 1.33", "gap_at_Γ_eV": {"r²SCAN+rVV10": 3.14, "PBE0-D3(BJ)": 4.55}}, "top": {"distances_Å": {"M–X": 2.3, "M–Y": 3.23, "Y–H": 2.02, "X–H": 0.77}, "Bader_charges": {"M": 2.68, "X": -0.19, "Y": -0.71, "H": 0.13}, "gap_at_Γ_eV": {"r²SCAN+rVV10": 2.7, "PBE0-D3(BJ)": 4.13}}, "products": {"distances_Å": {"M–Y": 2.13}, "Bader_charges": {"M": 2.79, "Y": -0.77}, "Y's_neighbours_Å": "Si 2.13", "gap_at_Γ_eV": {"r²SCAN+rVV10": 3.13, "PBE0-D3(BJ)": 4.54}}, "atoms_about_M_at_the_top_Å": "Si(M) 0.00 0.00 0.00; C 0.97 0.46 1.42; C 0.49 -1.13 -1.32; C -1.49 1.00 -0.39; H(X) 0.32 -2.02 1.07; H(H) -0.45 -2.00 1.13; H -2.12 1.03 0.51; H -1.19 2.04 -0.62; Si -0.94 -2.32 -1.71; Si -0.14 0.30 3.02; Si 1.85 -2.46 -0.75; Si 2.23 -0.68 2.20; Cl(Y) -2.45 -1.70 1.25; H -1.54 -0.15 2.94; H -1.02 -3.26 -0.57; C 2.72 -1.99 0.89; H -3.18 -1.87 -1.01; C 1.05 -1.03 3.74; H -1.00 -2.64 2.96; H 0.73 -3.73 1.55; H -4.29 -0.51 0.29; Si 0.32 -2.75 3.61; H 0.89 -4.67 0.12; C 1.31 -3.87 2.46; C -5.24 -0.73 0.75; H -2.93 -3.44 3.31; H -5.30 -1.81 0.88", "rates": {"25 °C": {"log10_prefactor_per_s": 12.2, "log10_rate_once_there_per_s": -14.2, "log10_rate_at_1_bar_per_s": -23.0, "its_range_over_the_methods": [-28.5, -21.4], "free_energy_of_reaction_eV": -0.18}, "400 °C": {"log10_prefactor_per_s": 12.4, "log10_rate_once_there_per_s": 0.7, "log10_rate_at_1_bar_per_s": -7.2, "its_range_over_the_methods": [-9.7, -6.6], "free_energy_of_reaction_eV": -0.07}, "900 °C": {"log10_prefactor_per_s": 12.5, "log10_rate_once_there_per_s": 5.8, "log10_rate_at_1_bar_per_s": -1.7, "its_range_over_the_methods": [-3.1, -1.3], "free_energy_of_reaction_eV": 0.04}}}}, {"cell": 1, "atoms_M_and_X": [16, 101], "chosen_for": "a low top and low products", "outcome": "The path has one saddle. The barrier counts from another minimum of the molecule's, which lies 0.25 eV under the path's start.", "over_the_free_gas_and_the_bare_film_eV": {"before the top": {"r²SCAN+rVV10": 0.05, "r²SCAN": 0.34, "rev-vdW-DF2": 0.11, "PBE0-D3(BJ)": -0.01}, "top": {"r²SCAN+rVV10": 0.69, "r²SCAN": 0.99, "rev-vdW-DF2": 0.67, "PBE0-D3(BJ)": 0.7}, "products": {"r²SCAN+rVV10": -1.11, "r²SCAN": -0.91, "rev-vdW-DF2": -1.09, "PBE0-D3(BJ)": -1.07}}, "barrier_eV": {"r²SCAN+rVV10": 0.64, "r²SCAN": 0.65, "rev-vdW-DF2": 0.56, "PBE0-D3(BJ)": 0.71}, "r²SCAN+rVV10": {"zero-point_energies_to_add_eV": {"before the top": 0.05, "top": 0.0, "products": -0.1}, "top's_imaginary_wavenumber_with_the_rest_of_the_film_held_per_cm": 538, "bare_film": {"M's_neighbours_Å": "H 1.49, C 1.83, C 1.87, C 1.91", "X's_neighbours_Å": "Si 1.49", "distances_Å": {"M–X": 1.49}, "Bader_charges": {"M": 2.74, "X": -0.67}, "gap_at_Γ_eV": {"r²SCAN+rVV10": 3.16, "PBE0-D3(BJ)": 4.57}}, "before the top": {"distances_Å": {"M–X": 1.52, "M–Y": 3.78, "Y–H": 1.32, "X–H": 1.38}, "Bader_charges": {"M": 2.75, "X": -0.65, "Y": -0.4, "H": 0.35}, "Y's_neighbours_Å": "H 1.32", "gap_at_Γ_eV": {"r²SCAN+rVV10": 3.14, "PBE0-D3(BJ)": 4.55}}, "top": {"distances_Å": {"M–X": 1.78, "M–Y": 2.88, "Y–H": 1.76, "X–H": 0.86}, "Bader_charges": {"M": 2.72, "X": -0.34, "Y": -0.67, "H": 0.21}, "gap_at_Γ_eV": {"r²SCAN+rVV10": 2.98, "PBE0-D3(BJ)": 4.37}}, "products": {"distances_Å": {"M–Y": 2.1}, "Bader_charges": {"M": 2.79, "Y": -0.78}, "Y's_neighbours_Å": "Si 2.10", "gap_at_Γ_eV": {"r²SCAN+rVV10": 3.15, "PBE0-D3(BJ)": 4.56}}, "atoms_about_M_at_the_top_Å": "Si(M) 0.00 0.00 0.00; H(X) -1.76 -0.28 -0.10; C 0.58 -1.44 -0.93; C -0.33 1.52 -0.96; C 1.25 0.44 1.34; H(H) -1.66 -0.71 0.64; H 0.74 0.13 2.26; H 0.57 -2.30 -0.27; H -1.12 1.43 1.61; Si -1.03 2.45 0.52; Si 1.46 2.03 -1.40; Cl(Y) -1.19 -1.56 2.11; Si 2.38 -1.04 -1.47; H -2.04 0.30 -2.24; C -2.00 -0.62 -2.83; H -1.05 -3.36 -0.12; H -2.93 -1.14 -2.64; H -3.81 -1.65 1.54; H -4.46 -0.52 -0.93; H 0.55 -3.34 3.12; H -1.33 -4.47 1.79; H -1.43 -0.81 4.73; H -2.02 -3.14 3.89", "rates": {"25 °C": {"log10_prefactor_per_s": 13.5, "log10_rate_once_there_per_s": 2.8, "log10_rate_at_1_bar_per_s": -6.0, "its_range_over_the_methods": [-11.2, -5.7], "free_energy_of_reaction_eV": -1.09}, "400 °C": {"log10_prefactor_per_s": 13.3, "log10_rate_once_there_per_s": 8.6, "log10_rate_at_1_bar_per_s": 0.6, "its_range_over_the_methods": [-1.7, 0.7], "free_energy_of_reaction_eV": -1.01}, "900 °C": {"log10_prefactor_per_s": 13.3, "log10_rate_once_there_per_s": 10.6, "log10_rate_at_1_bar_per_s": 3.1, "its_range_over_the_methods": [1.7, 3.1], "free_energy_of_reaction_eV": -0.93}}}}, {"cell": 1, "atoms_M_and_X": [22, 95], "chosen_for": "being typical", "outcome": "The path has one saddle. The barrier counts from another minimum of the molecule's, which lies 0.37 eV under the path's start.", "over_the_free_gas_and_the_bare_film_eV": {"before the top": {"r²SCAN+rVV10": 0.05, "r²SCAN": 0.34, "rev-vdW-DF2": 0.11, "PBE0-D3(BJ)": -0.01}, "top": {"r²SCAN+rVV10": 1.69, "r²SCAN": 2.0, "rev-vdW-DF2": 1.64, "PBE0-D3(BJ)": 1.66}, "products": {"r²SCAN+rVV10": -0.57, "r²SCAN": -0.36, "rev-vdW-DF2": -0.56, "PBE0-D3(BJ)": -0.54}}, "barrier_eV": {"r²SCAN+rVV10": 1.64, "r²SCAN": 1.66, "rev-vdW-DF2": 1.53, "PBE0-D3(BJ)": 1.67}, "r²SCAN+rVV10": {"zero-point_energies_to_add_eV": {"before the top": 0.05, "top": 0.05, "products": -0.1}, "top's_imaginary_wavenumber_with_the_rest_of_the_film_held_per_cm": 358, "bare_film": {"M's_neighbours_Å": "H 1.48, C 1.85, C 1.87, C 1.89", "X's_neighbours_Å": "Si 1.48", "distances_Å": {"M–X": 1.48}, "Bader_charges": {"M": 2.75, "X": -0.66}, "gap_at_Γ_eV": {"r²SCAN+rVV10": 3.16, "PBE0-D3(BJ)": 4.57}}, "before the top": {"distances_Å": {"M–X": 1.48, "M–Y": 5.56, "Y–H": 1.32, "X–H": 3.98}, "Bader_charges": {"M": 2.75, "X": -0.66, "Y": -0.4, "H": 0.34}, "Y's_neighbours_Å": "H 1.32", "gap_at_Γ_eV": {"r²SCAN+rVV10": 3.14, "PBE0-D3(BJ)": 4.55}}, "top": {"distances_Å": {"M–X": 1.75, "M–Y": 2.9, "Y–H": 1.82, "X–H": 0.82}, "Bader_charges": {"M": 2.7, "X": -0.28, "Y": -0.64, "H": 0.14}, "gap_at_Γ_eV": {"r²SCAN+rVV10": 2.39, "PBE0-D3(BJ)": 3.79}}, "products": {"distances_Å": {"M–Y": 2.11}, "Bader_charges": {"M": 2.79, "Y": -0.77}, "Y's_neighbours_Å": "Si 2.11", "gap_at_Γ_eV": {"r²SCAN+rVV10": 3.18, "PBE0-D3(BJ)": 4.58}}, "atoms_about_M_at_the_top_Å": "Si(M) 0.00 0.00 0.00; H(X) 0.81 0.30 -1.52; C -0.29 -1.71 -0.53; H(H) 0.15 0.75 -1.67; C 1.65 0.46 0.72; C -1.34 -0.01 1.32; H 2.42 0.34 -0.05; H 1.67 1.50 1.03; H 0.27 2.48 -0.15; Si -1.40 -1.91 1.01; Cl(Y) -1.39 1.69 -1.90; H -2.52 -0.31 -2.37; H -3.27 1.22 -0.33; H 2.40 1.21 -2.27; H 0.92 1.21 -3.21; C 1.91 1.67 -3.14; H 0.34 -0.40 -4.21; H -0.28 4.33 -1.99; H -2.10 0.91 -4.40; H -0.45 1.94 -4.57; H -2.41 3.72 -3.60", "rates": {"25 °C": {"log10_prefactor_per_s": 12.4, "log10_rate_once_there_per_s": -15.3, "log10_rate_at_1_bar_per_s": -24.1, "its_range_over_the_methods": [-29.3, -23.3], "free_energy_of_reaction_eV": -0.52}, "400 °C": {"log10_prefactor_per_s": 12.5, "log10_rate_once_there_per_s": 0.2, "log10_rate_at_1_bar_per_s": -7.7, "its_range_over_the_methods": [-10.1, -7.4], "free_energy_of_reaction_eV": -0.42}, "900 °C": {"log10_prefactor_per_s": 12.5, "log10_rate_once_there_per_s": 5.5, "log10_rate_at_1_bar_per_s": -2.0, "its_range_over_the_methods": [-3.4, -1.8], "free_energy_of_reaction_eV": -0.31}}}}, {"cell": 2, "atoms_M_and_X": [19, 96], "chosen_for": "being typical", "outcome": "The path has one saddle.", "over_the_free_gas_and_the_bare_film_eV": {"before the top": {"r²SCAN+rVV10": 0.24, "r²SCAN": 0.55, "rev-vdW-DF2": 0.33, "PBE0-D3(BJ)": 0.17}, "top": {"r²SCAN+rVV10": 1.75, "r²SCAN": 2.07, "rev-vdW-DF2": 1.68, "PBE0-D3(BJ)": 1.72}, "products": {"r²SCAN+rVV10": -0.14, "r²SCAN": 0.07, "rev-vdW-DF2": -0.12, "PBE0-D3(BJ)": -0.17}}, "barrier_eV": {"r²SCAN+rVV10": 1.51, "r²SCAN": 1.52, "rev-vdW-DF2": 1.34, "PBE0-D3(BJ)": 1.55}, "r²SCAN+rVV10": {"zero-point_energies_to_add_eV": {"before the top": 0.06, "top": 0.0, "products": -0.1}, "top's_imaginary_wavenumber_with_the_rest_of_the_film_held_per_cm": 161, "bare_film": {"M's_neighbours_Å": "H 1.48, C 1.92, C 1.93, C 2.03", "X's_neighbours_Å": "Si 1.48", "distances_Å": {"M–X": 1.48}, "Bader_charges": {"M": 2.59, "X": -0.66}, "gap_at_Γ_eV": {"r²SCAN+rVV10": 3.07, "PBE0-D3(BJ)": 4.47}}, "before the top": {"distances_Å": {"M–X": 1.49, "M–Y": 4.84, "Y–H": 1.32, "X–H": 2.83}, "Bader_charges": {"M": 2.58, "X": -0.66, "Y": -0.37, "H": 0.32}, "Y's_neighbours_Å": "H 1.32", "gap_at_Γ_eV": {"r²SCAN+rVV10": 3.1, "PBE0-D3(BJ)": 4.47}}, "top": {"distances_Å": {"M–X": 2.27, "M–Y": 3.21, "Y–H": 2.06, "X–H": 0.77}, "Bader_charges": {"M": 2.44, "X": -0.14, "Y": -0.7, "H": 0.09}, "gap_at_Γ_eV": {"r²SCAN+rVV10": 2.27, "PBE0-D3(BJ)": 3.65}}, "products": {"distances_Å": {"M–Y": 2.11}, "Bader_charges": {"M": 2.61, "Y": -0.77}, "Y's_neighbours_Å": "Si 2.11", "gap_at_Γ_eV": {"r²SCAN+rVV10": 3.07, "PBE0-D3(BJ)": 4.46}}, "atoms_about_M_at_the_top_Å": "Si(M) 0.00 0.00 0.00; C 0.81 -1.06 1.31; C 0.93 1.64 0.17; C -0.82 -0.42 -1.74; H(X) -1.51 1.58 0.60; H(H) -1.96 0.97 0.72; Si 2.19 1.04 -1.19; Si 0.83 -0.09 -2.63; H -0.79 0.79 2.53; Si 0.68 -2.82 0.52; Si -2.21 0.94 -1.98; Si 0.01 3.03 -0.70; H -1.61 -2.67 -0.34; Cl(Y) -2.97 -0.82 0.90; H -3.19 0.70 -0.94; C -1.49 2.68 -1.95; H -2.12 -1.27 2.87; H -0.45 2.77 2.70; H -2.38 3.02 1.66; Si -2.66 -3.59 1.67; H -3.43 2.01 2.64; H -3.99 2.58 -0.68; C -3.41 2.90 2.01; H -3.10 -2.69 2.74; H -2.73 4.17 0.11; H -4.97 0.36 0.82; H -4.66 -2.93 0.47", "rates": {"25 °C": {"log10_prefactor_per_s": 13.6, "log10_rate_once_there_per_s": -11.9, "log10_rate_at_1_bar_per_s": -24.2, "its_range_over_the_methods": [-29.6, -23.0], "free_energy_of_reaction_eV": -0.1}, "400 °C": {"log10_prefactor_per_s": 13.4, "log10_rate_once_there_per_s": 2.1, "log10_rate_at_1_bar_per_s": -7.5, "its_range_over_the_methods": [-9.9, -7.0], "free_energy_of_reaction_eV": 0.0}, "900 °C": {"log10_prefactor_per_s": 13.4, "log10_rate_once_there_per_s": 7.0, "log10_rate_at_1_bar_per_s": -1.6, "its_range_over_the_methods": [-3.0, -1.3], "free_energy_of_reaction_eV": 0.1}}}}, {"cell": 3, "atoms_M_and_X": [37, 87], "chosen_for": "a low top", "outcome": "The path has one saddle. The barrier counts from another minimum of the molecule's, which lies 0.02 eV under the path's start.", "over_the_free_gas_and_the_bare_film_eV": {"before the top": {"r²SCAN+rVV10": -0.18, "r²SCAN": 0.1, "rev-vdW-DF2": -0.12, "PBE0-D3(BJ)": -0.2}, "top": {"r²SCAN+rVV10": 0.7, "r²SCAN": 1.0, "rev-vdW-DF2": 0.66, "PBE0-D3(BJ)": 0.73}, "products": {"r²SCAN+rVV10": -0.87, "r²SCAN": -0.68, "rev-vdW-DF2": -0.84, "PBE0-D3(BJ)": -0.84}}, "barrier_eV": {"r²SCAN+rVV10": 0.88, "r²SCAN": 0.9, "rev-vdW-DF2": 0.78, "PBE0-D3(BJ)": 0.92}, "r²SCAN+rVV10": {"zero-point_energies_to_add_eV": {"before the top": 0.05, "top": 0.0, "products": -0.1}, "top's_imaginary_wavenumber_with_the_rest_of_the_film_held_per_cm": 334, "bare_film": {"M's_neighbours_Å": "H 1.49, C 1.86, C 1.90, C 1.92", "X's_neighbours_Å": "Si 1.49", "distances_Å": {"M–X": 1.49}, "Bader_charges": {"M": 2.72, "X": -0.67}, "gap_at_Γ_eV": {"r²SCAN+rVV10": 2.92, "PBE0-D3(BJ)": 4.32}}, "before the top": {"distances_Å": {"M–X": 1.49, "M–Y": 3.6, "Y–H": 1.32, "X–H": 3.37}, "Bader_charges": {"M": 2.72, "X": -0.66, "Y": -0.4, "H": 0.34}, "Y's_neighbours_Å": "H 1.32", "gap_at_Γ_eV": {"r²SCAN+rVV10": 2.93, "PBE0-D3(BJ)": 4.33}}, "top": {"distances_Å": {"M–X": 1.87, "M–Y": 2.79, "Y–H": 1.97, "X–H": 0.81}, "Bader_charges": {"M": 2.69, "X": -0.2, "Y": -0.7, "H": 0.13}, "gap_at_Γ_eV": {"r²SCAN+rVV10": 2.77, "PBE0-D3(BJ)": 4.17}}, "products": {"distances_Å": {"M–Y": 2.08}, "Bader_charges": {"M": 2.79, "Y": -0.79}, "Y's_neighbours_Å": "Si 2.08", "gap_at_Γ_eV": {"r²SCAN+rVV10": 2.91, "PBE0-D3(BJ)": 4.31}}, "atoms_about_M_at_the_top_Å": "Si(M) 0.00 0.00 0.00; C 0.24 -0.20 -1.83; C 1.54 -0.57 0.87; H(X) -1.02 -1.53 -0.32; C -0.82 1.67 0.17; H(H) -1.32 -1.35 0.42; H -1.81 1.36 0.53; H -0.71 -0.15 -2.38; H 0.75 -1.12 -2.12; Cl(Y) -1.68 -0.50 2.17; Si 2.55 1.02 0.78; Si 1.22 1.36 -2.24; H -1.00 -3.84 -1.00; H -2.89 -2.88 0.75; H -0.17 -0.08 4.22; C -0.79 -4.40 -0.08; H -1.47 -2.29 4.48; H -3.63 -2.07 3.52", "rates": {"25 °C": {"log10_prefactor_per_s": 13.4, "log10_rate_once_there_per_s": -1.5, "log10_rate_at_1_bar_per_s": -6.3, "its_range_over_the_methods": [-11.4, -5.7], "free_energy_of_reaction_eV": -0.83}, "400 °C": {"log10_prefactor_per_s": 13.2, "log10_rate_once_there_per_s": 6.6, "log10_rate_at_1_bar_per_s": 0.5, "its_range_over_the_methods": [-1.8, 0.7], "free_energy_of_reaction_eV": -0.75}, "900 °C": {"log10_prefactor_per_s": 13.2, "log10_rate_once_there_per_s": 9.4, "log10_rate_at_1_bar_per_s": 3.0, "its_range_over_the_methods": [1.7, 3.1], "free_energy_of_reaction_eV": -0.67}}}}], "run_times": ["r²SCAN+rVV10 relaxation of the film alone, in VASP, 3 runs (144 atoms): 176 to 213 s each on 16 vCPUs (AMD EPYC, Intel Xeon).", "a search for the reaction's paths with the learned potential PET-MAD and D3(BJ), 3 runs (146 atoms): 2,430 to 5,119 s each on 8 vCPUs (AMD EPYC, Intel Xeon).", "r²SCAN+rVV10 search for the saddle and its two sides, in VASP, with the learned potential PET-MAD choosing the steps, 5 runs (146 atoms): 1,252 to 1,997 s each on 16 vCPUs (AMD EPYC, Intel Xeon).", "r²SCAN+rVV10 relaxation of the products, in VASP, with the learned potential PET-MAD choosing the steps, 10 runs (144 atoms): 135 to 296 s each on 16 vCPUs (AMD EPYC, Intel Xeon).", "single points in r²SCAN+rVV10, then rev-vdW-DF2, then r²SCAN, then PBE0-D3(BJ), in VASP, 20 runs (2 to 146 atoms): 162 to 1,314 s each on 16 vCPUs (AMD EPYC, Intel Xeon).", "r²SCAN+rVV10 vibrations of the reacting atoms, by finite differences, in VASP, 20 runs (144 to 146 atoms): 447 to 1,642 s each on 16 vCPUs (AMD EPYC, Intel Xeon).", "r²SCAN+rVV10 single points with no spin, opposed spins and as a triplet, in VASP, 10 runs (144 to 146 atoms): 353 to 1,008 s each on 16 vCPUs (AMD EPYC, Intel Xeon).", "r²SCAN+rVV10 relaxation of the film once the gas is taken out, in VASP, with the learned potential PET-MAD choosing the steps, 5 runs (144 atoms): 220 to 381 s each on 16 vCPUs (AMD EPYC, Intel Xeon).", "r²SCAN+rVV10 relaxation and vibrations of the free gas, in VASP, 2 runs (2 atoms): 198 to 303 s each on 16 vCPUs (AMD EPYC, Intel Xeon)."]}